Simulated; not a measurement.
{"formula": "NiWO4", "space_group": "P2/c", "property": "altermagnetism and spin splitting", "method": {"name": "r²SCAN+U (U = 2.4 eV on Ni and 3 eV on W)", "program": "dft", "known_error": "Its classing of a given order agreed with a second analysis for all 137 antiferromagnets in our tests, so it is as sure as the calculated order and structure."}, "notes": ["The values leave out spin–orbit coupling.", "The remaining notes are on the crystal's structure and ground state.", "In our tests on oxides of divalent Mn or Ni, the gap in r²SCAN with a U was mostly too narrow, by up to 1.8 eV.", "r²SCAN+U can choose the wrong magnetic order, or give one to a crystal that really has none."], "structure": {"cell": {"a": 4.611, "b": 5.674, "c": 4.918, "beta": 89.97}, "sites": [["Ni", "2e", 0, 0.1581, 0.25], ["W", "2f", 0.5, 0.6799, 0.25], ["O", "4g", 0.2421, 0.1227, 0.5967], ["O", "4g", 0.2809, 0.392, 0.068]], "relaxed_in": "r²SCAN+U (U = 2.4 eV on Ni and 3 eV on W)", "starting_structure": "a measured one from the Crystallography Open Database"}, "values": {"is_altermagnet": false, "largest_spin_moment_within_a_sphere_μB": 1.7}, "measured": ["Measured: ordered moment 2.25 μB (for Ni, by neutron diffraction, on a single crystal).", "Measured: ordered moment 2.25 μB (single crystal, for Ni, single-crystal neutron diffraction)."], "ground_state": {"method": "r²SCAN+U", "program": "dft", "energy_above_hull_meV_per_atom": 0, "magnetic_order": "antiferromagnetic"}, "notes_on_the_results": {"notes": ["In the calculated order, spins are parallel out to 4.59 Å, and opposed in all of the Ni–Ni pairs at 4.61 Å and in none at 4.92 Å. The real crystal's pattern can be another.", "It isn't an altermagnet, since a translation takes one spin's atoms to the other's, which makes the two spins' bands the same at every k-point. None of the orders that were searched is one."]}}